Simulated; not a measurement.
{"formula": "Ta2Ni0.25Si0.75", "space_group": "I4/mcm", "property": "random alloy", "of": {"alloy": "Ta2Ni1-xSix", "x": 0.75}, "method": {"name": "r²SCAN on a special quasirandom cell of 60 atoms, at 0 K and without the entropy of mixing", "program": "The DFT code, and icet 4.0 for the arrangement", "known_error": "We have no test on such alloys, and in our tests on eight alloys of two metals, the mixing energy missed the measured or fitted one by 17 meV per atom on average, and by 48 in Cu–Au."}, "notes": ["The distances are means over each shared site's 10 nearest atoms.", "The formation energy is relative to bcc Ta, ferromagnetic fcc Ni and diamond Si.", "Our list of phases has no other structure of this formula, so none was compared."], "structure": {"cell": {"a": 6.183, "c": 4.987}, "sites": [["Ta", "8h", 0.1608, 0.6608, 0], [{"Ni": 0.25, "Si": 0.75}, "4a", 0, 0, 0.25]], "relaxed_in": "r²SCAN", "starting_structure": "one between the relaxed Ta2Ni and Ta2Si, both begun in the structure of Ta2Ni, which is a measured one from the Crystallography Open Database"}, "values": {"mixing_energy_meV_per_atom": -37.6, "interaction_parameter_eV_per_shared_site": -0.601, "formation_energy_eV_per_atom": -0.559, "density_g_per_cm3": 13.85, "volume_Å3_per_atom": 15.89, "volume_above_vegards_law_percent": 0.1, "mean_nearest_neighbour_distances_Å": {"Ta–Ni": 2.62, "Ta–Si": 2.64, "Ni–Ni": 2.47, "Ni–Si": 2.43, "Si–Si": 2.54}}, "ground_state": {"method": "r²SCAN", "program": "dft", "energy_above_hull_meV_per_atom": 0}, "notes_on_the_results": {"notes": ["Among measured and predicted phases the hull is of Ta2Si (I4/mcm) and Ta4NiSi (I422), and lies 32 meV per atom below the end members in this structure, from which the mixing energy is taken. The alloy lies below that hull.", "The mixing energy takes the end members on the cell's own k-points, and would be −37.2 meV per atom with them on their usual meshes. In our tests on small cells of metals, the k-points left errors of up to 4 meV per atom in the mixing energy.", "Neither end member was found to have moments, and the cell was calculated without spin. Another cell, which was started with parallel spins on Ni, gave a mixing energy of −37.5 meV per atom, at x = 0.75.", "The structure is the supercell's average, in Ta2Ni's symmetry, and the atoms lie up to 0.10 Å from its sites. A learned potential took the relaxation's first steps, and DFT finished it."]}, "run_times": {"this_property": ["r²SCAN single point, 21 runs: from 4 s (6 atoms, 7×7×7 k-mesh, light settings) to 19 s (6 atoms, 320 k-points, spin-polarised, light settings) on 4 vCPUs (AMD EPYC), summing to 3.6 min.", "r²SCAN single point, 6 runs: from 14 s (6 atoms, 1,000 k-points) to 2.9 min (60 atoms, 100 k-points) on 16 vCPUs (AMD EPYC), summing to 6.6 min.", "r²SCAN relaxation, 2 runs (6 atoms, 5 steps): 10 s (360 k-points) and 11 s (8×8×8 k-mesh) on 4 vCPUs (AMD EPYC).", "r²SCAN relaxation, 4 runs: from 7 s (6 atoms, 10×10×10 k-mesh, 4 steps) to 8.2 min (60 atoms, 48 k-points, spin-polarised, 5 steps) on 16 vCPUs, summing to 17 min.", "r²SCAN single point with band energies, 2 runs (6 atoms, 8×8×8 k-mesh): 8 s (bands at 216 k-points) and 11 s (bands at 248 k-points) on 4 vCPUs (AMD EPYC).", "r²SCAN single point with density of states (6 atoms, 6×6×6 k-mesh, 12×12×12 k-mesh for the density of states): 7 s on 4 vCPUs (AMD EPYC).", "r²SCAN+SOC single point with density of states (6 atoms, 6×6×6 k-mesh, 12×12×12 k-mesh for the density of states): 12 s on 16 vCPUs (AMD EPYC).", "The learned potential PET-MAD, first guess at the structure, which DFT may not use (6 atoms): 13 s on 4 vCPUs (AMD EPYC).", "The learned potential PET-OMat, relaxations of the shaken end members, with the choice of their supercell (60 atoms): 17 s on 4 vCPUs (AMD EPYC).", "icet and the learned potential PET-OMat, search for a special quasirandom structure, and its relaxation to start DFT from (60 atoms): 21 s on 4 vCPUs (AMD EPYC).", "Together these used 6.7 vCPU-hours.", "Of these, the runs added for a random alloy's supercell (methods run: r²SCAN, a learned potential) used 6.7 vCPU-hours.", "A calculation may also rest on runs that weren't added for it.", "Its runs, timed or not, include those on its pure end members."]}}